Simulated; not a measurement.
{"subject": "Diffusion of one Ag adatom on one layer of pseudomorphic Ag on Ru(0001)", "series": ["Adatoms on one layer of pseudomorphic Ag on Ru(0001), in which the adatom changes", "Ag adatoms on Ru(0001), with a pseudomorphic cap beneath them, in which the cap changes"], "substrate": "The cell has Ag₁₆Ru₄₈ and one adatom, in 10.79 × 10.79 Å at 60°, and is 21.9 Å high. It was cut from the hcp crystal (a = 2.697 Å in r²SCAN+rVV10, and r²SCAN+rVV10's c/a of 1.577), with close-packed rows along x, and its lowest 32 atoms are held. The added element's arrangement is a chosen model, begun on the sites that continue the metal's own stacking, and wasn't compared with others, such as mixed, clustered or misfitted ones. The clean slab was relaxed in each semilocal method, also from one random shake, which found nothing lower by over 0.02 eV. No other reconstruction was tried, whatever the real face does.", "method": {"r²SCAN+rVV10": "Plane-wave PAW in the DFT code, with a cutoff of 450 eV (the middle of a smooth one), 3 × 3 k-points centred on Γ, Gaussian smearing of 0.15 eV extrapolated to zero, and a dipole correction. Sites and saddles were run without spin, unless a test of each found a lower magnetic state. Each site and saddle is converged to 0.03 eV/Å on DFT's own forces, and each saddle's DFT curvature along its path is negative or nearly zero, unless a doubt says otherwise. Forces had an SCF tolerance of 1e-6 eV an atom, which is looser than the default. Each energy had the default, and the program's search for lower electronic states.", "PBEsol": "Converged in the same way at its own lattice constant (-0.2%), with a cutoff of 420 eV. Its points began at r²SCAN+rVV10's, and it had no search of its own for other sites or paths.", "RPBE": "Converged in the same way at its own lattice constant (+1.4%), with a cutoff of 420 eV. Its points began at r²SCAN+rVV10's, and it had no search of its own for other sites or paths.", "search": "The learned potential PET-MAD-S v1.6.0, corrected to this case's 9 r²SCAN+rVV10 points, proposed the structures. From 6 unlike places it found 2 sites and traced 1 path between sites, and 4 exchanges with one surface atom, of which DFT followed the lowest if it came within about 0.6 eV of the hops. Every energy here is DFT's, but which sites a saddle joins, and the stability of each point in other directions, rest on that corrected potential. An exchange that DFT didn't follow can still end far below the adatom's lowest site.", "left_out": "The energies have no zero-point or thermal part, and no spin–orbit coupling. The cell is neutral, and the surface has no defects but those named."}, "known_errors": ["No measurement on a strained, capped, alloyed or partly covered metal was compared. Against 87 measured barriers on flat faces, mostly of metals, r²SCAN+rVV10's median error is 26% (0.08 eV), more often too high than too low, which misses our mark of 20%. Between cases that share an adatom or a substrate and differ by over 0.1 eV, it has the right order in 169 of 186 pairs, with a mean error of 47% of the mean difference. The measurements have errors too, and those of different laboratories sometimes differ severalfold. On the 67 that all three have, the median errors are 25% in r²SCAN+rVV10, 26% in PBEsol and 19% in RPBE.", "Against 26 measured adsorption energies of metal atoms, nearly all on metals, r²SCAN+rVV10's median error is 26% (0.53 eV; always guessing the measured median gives 15%), and it binds too strongly in 21. That misses our mark of 10%.", "A harder search from other starts, begun on another potential, was made for 24 random cases of this sort. It changed none of 31 barriers by over 0.03 eV, and 2 more had a value in only one of the searches. Rearranged structures are only met by chance, and it met one over 0.1 eV below the usual search's lowest in 1 of those cases. In one its lowest site was 1.6 eV (20%) higher.", "In 15 random cases on flat metals, two more layers with a finer k-mesh and more vacuum changed barriers by a mean of 0.01 eV (2% of their mean size) and at most 0.03 eV, and adsorption energies by a mean of 0.04 eV (1% or less of their mean size) and at most 0.14 eV. In 1 case the larger cell gave no barrier. In one more the two cells' lowest sites were unlike structures, 2.8 eV apart.", "In 11 random cases on flat metals, a wider cell changed barriers by a mean of 0.01 eV (3% of their mean size) and at most 0.07 eV, and adsorption energies by a mean of 0.04 eV (1% of their mean size) and at most 0.11 eV. In one more the two cells' lowest sites were unlike structures, 1.1 eV apart."], "meanings": "An adsorption energy is from the clean slab and the free atom, and is negative where the atom binds. A barrier for hopping is the highest saddle on the lowest route that was found from the adatom's lowest site to a copy of it, less that site's energy. A structure counts as rearranged, and not as a site, if an atom of the slab has left its place, or if the adatom lies over 2 Å below where it would touch the slab from above (by covalent radii).", "energies_eV": {"barrier for hopping, in the easiest direction": {"r²SCAN+rVV10": 0.041, "PBEsol": 0.05, "RPBE": 0.024}, "adsorption energy": {"r²SCAN+rVV10": -2.473, "PBEsol": -2.358, "RPBE": -1.588}}, "agreement_between_methods": ["The barrier for hopping spans 0.026 eV among these 3 methods, or 68% of their mean size.", "The adsorption energy spans 0.885 eV among these 3 methods, or 41% of their mean size.", "They agree on the sign of each energy that more than one of them gives."], "rates_per_second": {"about": "At 25, 100, 250 and 400 °C, for crossing one copy of that saddle from the site that its barrier counts from, by transition-state theory with no tunnelling or recrossing. Every method takes r²SCAN+rVV10's prefactors, which treat the adatom alone, on a held slab, as a quantum harmonic oscillator. The prefactors haven't been checked against measurements, and an error of 0.1 eV in a barrier changes a rate 49-fold at 25 °C and 5.6-fold at 400 °C.", "hopping, in the easiest direction": {"prefactor": "1.2e12, 1.2e12, 1.2e12, 1.2e12 (from vibrations of 1.6, 1.6 and 3.9 THz at the site, and 2.0 and 3.9 THz across the saddle)", "note": "The barrier is under 3 kT from 25 °C in r²SCAN+rVV10, PBEsol and RPBE. The motion is then no longer by separate hops, and the rate is only a scale.", "r²SCAN+rVV10": "2.4e11, 3.3e11, 4.8e11, 5.9e11", "PBEsol": "1.7e11, 2.5e11, 3.9e11, 5.0e11", "RPBE": "4.7e11, 5.7e11, 7.0e11, 7.9e11", "fastest_over_slowest": "2.8, 2.2, 1.8, 1.6"}}, "routes_in_r²SCAN+rVV10": {"barrier for hopping, in the easiest direction": "Routes of this height span the whole plane. On the corrected potential one of them has 2 moves, of 1.6 and 1.6 Å, and advances by (-1.4, 2.3) Å."}, "sites_and_saddles_in_r²SCAN+rVV10": {"lowest site": {"place": "an fcc hollow (above no atom of the second layer)", "nearest_neighbours_A": "3 Ag at 2.72", "height_over_the_clean_slab's_outermost_atom_A": 2.2, "most_displaced_atom_of_the_slab": "Ag, by 0.04 Å", "adatom's_Bader_charge_e": 0.05, "adatom's_Hirshfeld_moment_muB": 0.0, "change_in_the_work_function_eV": -0.36, "atoms_around_the_adatom_A": "Ag 0.00 0.00 0.00; Ag -1.36 0.79 -2.22; Ag 0.00 -1.57 -2.22; Ag 1.36 0.79 -2.22; Ag -2.69 -1.56 -2.16; Ag 0.00 3.11 -2.16; Ag 2.69 -1.56 -2.16"}, "saddle of the hop": {"energy_over_the_lowest_site_eV": 0.041, "place": "a bridge", "nearest_neighbours_A": "2 Ag at 2.67, 1 Ag at 3.07, 1 Ag at 3.12", "height_over_the_clean_slab's_outermost_atom_A": 2.2, "most_displaced_atom_of_the_slab": "Ag, by 0.14 Å", "adatom's_Bader_charge_e": 0.05, "adatom's_Hirshfeld_moment_muB": 0.0, "change_in_the_work_function_eV": -0.35, "adatom's_rough_share_of_the_motion_along_the_path": 0.99, "atoms_around_the_adatom_A": "Ag 0.00 0.00 0.00; Ag 0.72 -1.18 -2.28; Ag -0.66 1.21 -2.28; Ag -1.97 -1.14 -2.06; Ag 2.03 1.17 -2.07; Ag -3.35 1.19 -2.18; Ag -0.65 -3.49 -2.19; Ag 0.70 3.52 -2.19; Ag 3.41 -1.15 -2.19"}, "other site 1": {"energy_over_the_lowest_site_eV": 0.012, "place": "an hcp hollow (above an atom of the second layer)", "nearest_neighbours_A": "2 Ag at 2.72, 1 Ag at 2.73", "height_over_the_clean_slab's_outermost_atom_A": 2.21, "most_displaced_atom_of_the_slab": "Ag, by 0.03 Å", "adatom's_Bader_charge_e": 0.06, "adatom's_Hirshfeld_moment_muB": 0.0, "change_in_the_work_function_eV": -0.36, "atoms_around_the_adatom_A": "Ag 0.00 0.00 0.00; Ag -1.36 -0.79 -2.23; Ag 0.00 1.57 -2.23; Ag 1.36 -0.79 -2.23; Ag -2.69 1.55 -2.18; Ag 2.70 1.55 -2.18; Ag 0.00 -3.11 -2.18"}}, "clean_surface": {"work_function_eV": {"r²SCAN+rVV10": 4.68, "PBEsol": 4.74, "RPBE": 4.4}, "top_layer's_d_band_centre_from_the_Fermi_level_eV": {"r²SCAN+rVV10": {"Ag": -4.62}}}, "free_atom": {"moment_muB": {"r²SCAN+rVV10": 1.0, "PBEsol": 1.0, "RPBE": 1.0}}, "run_times": ["r²SCAN+rVV10 relaxation of a bulk metal in the DFT code (2 atoms): 12 s on 8 vCPUs (AMD EPYC).", "r²SCAN+rVV10 relaxation of a clean slab (64 atoms): 322 s on 16 vCPUs (AMD EPYC).", "search for sites and paths on the learned potential PET-MAD-S v1.6.0 (65 atoms): 190 s on 8 vCPUs (AMD EPYC).", "r²SCAN+rVV10 single points that steer the search in the DFT code, 2 runs (65 atoms): 38 to 327 s each on 16 vCPUs (AMD EPYC, Intel Xeon).", "search for sites and paths on the learned potential PET-MAD-S v1.6.0, corrected to the DFT points so far, 2 runs (65 atoms): 140 to 196 s each on 8 vCPUs (Intel Xeon).", "r²SCAN+rVV10 points that settle a minimum, and its search for lower states, in the DFT code, 2 runs (65 atoms): 645 to 1,009 s each on 16 vCPUs (AMD EPYC 9755, Intel Xeon 6975P-C).", "r²SCAN+rVV10 points that settle a saddle, and its search for lower states, in the DFT code (65 atoms): 915 s on 16 vCPUs (Intel Xeon 6975P-C).", "r²SCAN+rVV10 single point of a clean slab, with the search for lower states, in the DFT code (64 atoms): 429 s on 16 vCPUs (AMD EPYC).", "r²SCAN+rVV10 states of a free atom in the DFT code (1 atoms): 28 s on 8 vCPUs (AMD EPYC).", "r²SCAN+rVV10 single points for the adatom's vibrations in the DFT code, 2 runs (65 atoms): 229 to 298 s each on 16 vCPUs (Intel Xeon, Intel Xeon 6975P-C).", "PBEsol relaxation of a bulk metal in the DFT code (2 atoms): 8 s on 8 vCPUs (AMD EPYC).", "PBEsol relaxation of a clean slab, 2 runs (64 atoms): 26 to 173 s each on 16 vCPUs (AMD EPYC).", "PBEsol single point of a clean slab, with the search for lower states, in the DFT code (64 atoms): 173 s on 16 vCPUs (AMD EPYC).", "PBEsol states of a free atom in the DFT code (1 atoms): 9 s on 8 vCPUs (AMD EPYC).", "PBEsol points that settle a minimum, and its search for lower states, in the DFT code, 2 runs (65 atoms): 264 to 426 s each on 16 vCPUs (AMD EPYC, AMD EPYC 9755).", "PBEsol points that settle a saddle, and its search for lower states, in the DFT code (65 atoms): 416 s on 16 vCPUs (Intel Xeon).", "RPBE relaxation of a bulk metal in the DFT code (2 atoms): 8 s on 8 vCPUs (AMD EPYC).", "RPBE relaxation of a clean slab, 2 runs (64 atoms): 19 to 174 s each on 16 vCPUs (AMD EPYC).", "RPBE single point of a clean slab, with the search for lower states, in the DFT code (64 atoms): 226 s on 16 vCPUs (AMD EPYC).", "RPBE states of a free atom in the DFT code (1 atoms): 10 s on 8 vCPUs (AMD EPYC).", "RPBE points that settle a minimum, and its search for lower states, in the DFT code, 2 runs (65 atoms): 283 to 337 s each on 16 vCPUs (Intel Xeon).", "RPBE points that settle a saddle, and its search for lower states, in the DFT code (65 atoms): 222 s on 16 vCPUs (AMD EPYC)."]}